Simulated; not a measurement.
{"formula": "Mg2Ge2As3P", "space_group": "C2", "property": "large polarons", "method": {"name": "r²SCAN, by Fröhlich's model and Feynman's solution of it, from the band masses, the Born charges and the vibrations at Γ", "program": "dft", "known_error": "In our tests on six simple semiconductors and halides, the electrons' coupling lay within 20% of the value that follows from measurements in five (listed by Devreese, arXiv:cond-mat/0004497) and was half of it in CuCl (whose measured phonon we took from memory), and holes, edges of d or f bands and compounds of Pb, Bi or Po weren't tested."}, "notes": ["Spin–orbit coupling is left out. Where an edge is made of the levels of As, other than s levels, it can change that carrier's mass severalfold, and the other values change with the mass.", "Masses are in electron masses, at the polar phonons' energy from each band edge, and α is the Fröhlich coupling. The model leaves out short-range forces, which can trap a carrier whatever its α.", "Here k is in the reciprocal vectors of the cell that is given.", "The remaining notes are on the crystal's structure and ground state.", "The gap in r²SCAN is typically 20 to 30% too narrow, by our tests."], "caution": "Some of these results are doubtful; see the notes after them.", "structure": {"cell": {"a": 12.411, "b": 5.931, "c": 5.892, "beta": 117.86}, "sites": [["Mg", "4c", 0.1209, 0, 0.8637], ["Ge", "4c", 0.1235, 0.488, 0.3786], ["As", "2a", 0, 0.7149, 0], ["As", "4c", 0.2501, 0.7412, 0.727], ["P", "2b", 0, 0.2741, 0.5]], "relaxed_in": "r²SCAN", "starting_structure": "a calculated one from the Open Quantum Materials Database"}, "values": {"electron_frohlich_coupling": 0.131, "electron_polaron_binding_meV": 5.3, "electron_polaron_mass_m_e": 0.14, "hole_frohlich_coupling": 0.202, "hole_polaron_binding_meV": 8.1, "hole_polaron_mass_m_e": 0.34, "mean_longitudinal_polar_phonon_meV": 40}, "ground_state": {"method": "r²SCAN", "program": "dft", "energy_above_hull_meV_per_atom": 12, "magnetic_order": "none"}, "notes_on_the_results": {"notes": ["ε∞ is 9.58 and ε₀ is 11.7, and 1/ε∞ − 1/ε₀, as a mean over directions, is 0.0192. The longitudinal polar modes that screen most lie between 35 and 47 meV.", "Electrons, at Γ: the conductivity mass is 0.14, and α uses ⟨√m⟩² = 0.14. Summed over the polar modes, α is 0.13, and with a mean phonon of 40 meV the length √(ħ/2mω) is 26.6 Å. The polaron is bound by 5.3 meV, and its mass is 0.14. Another valley at a point near k = (0.84, 0, 0.15), 0.09 eV further from the gap, is left out.", "Holes, at Γ: the conductivity mass is 0.33, and α uses ⟨√m⟩² = 0.31. Summed over the polar modes, α is 0.20, and with a mean phonon of 40 meV the length √(ħ/2mω) is 17.4 Å. The polaron is bound by 8.1 meV, and its mass is 0.34. With the band's anisotropy, the coupling adds to the polaron's mass, to first order, as α = 0.23 would in a round band. By direction and band, the masses run from about 0.11 to 0.48 or more, so one mass stands for them only roughly.", "Each band within 0.12 eV of an edge is calculated out to 0.4 Å⁻¹ from it, and interpolated smoothly between the calculated directions. The conductivity mass is from the carriers' mean squared speed in those bands, by Boltzmann's weights. Their kT is set to two fifths of the phonons' energy, so that a parabolic band's current would be carried at that energy.", "For the coupling and the range of masses, a band is taken as a parabola in each direction, which understates α and the polaron's mass where it flattens further out. Where it doesn't reach the phonons' energy, the parabola is fitted where it comes nearest to that, and is rough. In the coupling, a split-off band counts by its Boltzmann factor at 300 K, or is left out if it's over 0.04 eV away and flat in some direction. A polaron's mass is the conductivity mass times the factor that Feynman's whole solution gives for the ellipsoid that best fits its band.", "With so narrow a calculated gap, ε∞ and a light band's mass can be far off, and the polarons' values with them."]}, "run_times": {"this_property": ["r²SCAN DFPT Γ-point phonons, permittivity and Born charges with their ground state (8 atoms, 135 k-points, 476-point k-mesh for the density and further k-points of its own for the field's response): 2.5 min on 16 vCPUs (AMD EPYC).", "r²SCAN single point with band energies, 4 runs (8 atoms, 60 k-points): from 12 s (bands at 22 k-points) to 18 s (bands at 105 k-points) on 4 vCPUs (AMD EPYC), summing to 55 s.", "Together these used 44 vCPU-minutes."]}}